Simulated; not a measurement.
{"formula": "SrLaAgS3", "space_group": "Pnma", "property": "electric field gradients and quadrupole couplings", "method": {"name": "r²SCAN+rVV10", "program": "dft", "known_error": "In our tests on 74 crystals, 83 quadrupole couplings of various elements lay typically 10% from the measured ones, and within 25% four times in five, though small ones can be far off."}, "notes": ["The gradients are for atoms at rest. Vzz is the tensor's principal value of largest size. A coupling is the size of eQVzz/h, for the isotope's tabulated quadrupole moment Q (Stone, IAEA, INDC(NDS)-0833, 2021). A site's number counts its element's sites in the structure's order.", "The remaining notes are on the crystal's structure and ground state.", "r²SCAN+rVV10 puts Cu's and Ag's filled d levels too high, so such a compound's gap is typically 0.6 to 1.1 eV too narrow, and can close."], "values": {"sites": {"Ag": {"Vzz_1e21_V_per_m2": 2.73, "asymmetry": 0.61}, "Sr": {"Vzz_1e21_V_per_m2": 4.35, "asymmetry": 0.61, "isotope": "87Sr", "quadrupole_coupling_size_MHz": 32.1, "highest_NQR_line_MHz": 5.18}, "La": {"Vzz_1e21_V_per_m2": 2.07, "asymmetry": 0.52, "Vzz_axis": "at 47° to its shortest bond (to S)", "isotope": "139La", "quadrupole_coupling_size_MHz": 10.3, "highest_NQR_line_MHz": 2.15}, "S1": {"Vzz_1e21_V_per_m2": -6.62, "asymmetry": 0.61, "isotope": "33S", "quadrupole_coupling_size_MHz": 11.1, "highest_NQR_line_MHz": 5.89}, "S2": {"Vzz_1e21_V_per_m2": 6.27, "asymmetry": 0.0, "isotope": "33S", "quadrupole_coupling_size_MHz": 10.5, "highest_NQR_line_MHz": 5.26}, "S3": {"Vzz_1e21_V_per_m2": -1.72, "asymmetry": 0.17, "isotope": "33S", "quadrupole_coupling_size_MHz": 2.88, "highest_NQR_line_MHz": 1.45}}}, "structure": {"cell": {"a": 13.469, "b": 4.126, "c": 10.883}, "sites": [["Ag", "4c", 0.0014, 0.25, 0.0878], ["Sr", "4c", 0.2717, 0.25, 0.5395], ["La", "4c", 0.4837, 0.25, 0.827], ["S", "4c", 0.1161, 0.25, 0.8832], ["S", "4c", 0.1465, 0.25, 0.2379], ["S", "4c", 0.3907, 0.25, 0.0645]], "relaxed_in": "r²SCAN+rVV10", "starting_structure": "a calculated one from the Open Quantum Materials Database"}, "ground_state": {"method": "r²SCAN+rVV10", "program": "dft", "energy_above_hull_meV_per_atom": 70, "magnetic_order": "none"}, "run_times": {"this_property": ["r²SCAN+rVV10 single point with electric field gradients (24 atoms, 72 k-points): 21 s on 16 vCPUs (Intel Xeon)."]}}